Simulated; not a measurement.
{"series": "The residual resistivity of Al (fcc) with Zr on sites of Al", "what_changes": "their number", "about": "These values are gathered from the members' own records, and the series may have further members that aren't given here. A pair of members is compared in the methods that have both. The methods disagree on it if two put it in opposite orders, each by more than any stated margin, and it's otherwise too close to tell if one is within that margin. Signs are counted likewise. A percentage is null where the mean size is within the margin. Agreement between methods doesn't show that they're right.", "quantities": [{"quantity": "the residual resistivity, in µΩ·cm", "methods_and_checks": ["The Kubo–Greenwood formula on plane-wave DFT in VASP, with our own extrapolation from an added scattering rate η to none, in three random supercells of about 200 sites, with their atoms at rest after relaxations by a learned potential and then PBEsol. The cells' scatter leaves a value unsure by several per cent or more, in all the methods alike, so close members' order is unsure. We didn't calculate whether a crystal would hold so much disorder. We compared about 680 of our results with about 3 defects for each 100 sites, in PBEsol, with the dilute limit by another method and program, which they needn't match exactly. In hosts with ample carriers, about 530 defects with no spin gave a median of 0.99 times that limit, with four fifths between 0.78 and 1.22 times, and all between 0.3 and 2.5. Another 70 weak scatterers, whose limit is under 5 µΩ·cm, gave 0.8 to 2.3 times, and 34 that were run with spin 0.2 to 1.9. In semimetals and other hosts with few carriers, 46 gave 0.1 to 3.3 times. That leaves out the cases that we call unresolved and ten whose guests lay in another place, and no larger amount was compared. The functionals share these errors, so their spread is no bound on them. This method narrowly passed its lab check on crystals. r²SCAN (or PBEsol, for three with moments) was off by a factor of 1.32 on average, where our limit for passing is 1.35, against the measured residual resistivities of 21 crystals with 2 to 26% of vacancies or solutes. It gave 0.6 to 1.3 times the measured value, but 3.5 times for one nitride whose perfect crystal is unstable. It put in the right order all ten pairs that differ only in amount, and whose measured values differ by over 20%. None had interstitials or exchanged atoms, and none was of NiAl, TiN, Ru, Mo, Rh or Ir."], "members": [{"member": "2.9 for each 100 of all its sites", "r²SCAN": 14.8, "PBEsol": 14.5, "LDA": 14.4}, {"member": "5.8 for each 100 of all its sites", "r²SCAN": 35.3, "PBEsol": 33.9, "LDA": 33.5}, {"member": "12.0 for each 100 of all its sites", "r²SCAN": 68.9, "PBEsol": 67.1, "LDA": 66.9}], "agreement": {"margin": 2.0, "all methods": {"on_each_member's_sign": {"agree": 3, "disagree": 0}, "on_each_pair's_order": {"agree": 3, "disagree": 0}}, "PBEsol against r²SCAN": {"on_each_member's_sign": {"agree": 3, "disagree": 0}, "on_each_pair's_order": {"agree": 3, "disagree": 0}, "mean_difference": -1.17, "mean_absolute_difference_as_percent_of_the_mean_size": 2.9, "mean_absolute_difference_in_changes_between_members_as_percent_of_their_mean_size": 2.8}, "LDA against r²SCAN": {"on_each_member's_sign": {"agree": 3, "disagree": 0}, "on_each_pair's_order": {"agree": 3, "disagree": 0}, "mean_difference": -1.4, "mean_absolute_difference_as_percent_of_the_mean_size": 3.5, "mean_absolute_difference_in_changes_between_members_as_percent_of_their_mean_size": 3.0}}}]}